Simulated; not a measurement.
{"formula": "C4H6CoN14", "space_group": "P-1", "property": "band gap", "method": {"name": "HSE06, without phonons or spin–orbit coupling", "program": "dft", "known_error": "In our tests on 44 magnetic insulators of 3d metals, HSE06 missed the measured gap, mostly an edge of absorption, by 0.7 eV on average, and was usually too wide."}, "notes": ["Whether the gap is direct is judged in the zone of the magnetic cell, which is twice as large as the crystal's primitive cell and folds its bands.", "HSE06 can open a false gap in a magnetic chalcogenide, pnictide or intermetallic compound of V, Cr, Fe, Co or Ni that is really a metal, or make a real gap far too wide: in one of our tests three times the measured one.", "Excitations within a partly filled d shell can absorb light far below this gap.", "The remaining notes are on the crystal's structure and ground state.", "r²SCAN makes azides too stable beside N₂. So an azide can seem stable though the real one would release energy by giving off N₂.", "r²SCAN+rVV10 can choose the wrong magnetic order, or give one to a crystal that really has none."], "caution": "The crystal's structure or ground state is in some doubt; see the notes after the results.", "values": {"band_gap_eV": 3.63, "gap_type": "indirect, but nearly direct", "least_direct_gap_eV": 3.64}, "structure": {"cell": {"a": 6.559, "b": 8.867, "c": 9.338, "alpha": 76.11, "beta": 88.14, "gamma": 70.22}, "sites": [["Co", "1a", 0, 0, 0], ["Co", "1f", 0.5, 0, 0.5], ["C", "2i", 0.0121, 0.2311, 0.4286], ["C", "2i", 0.2302, 0.2465, 0.8798], ["C", "2i", 0.3284, 0.5225, 0.6618], ["C", "2i", 0.3891, 0.4772, 0.8261], ["N", "2i", 0.0446, 0.4731, 0.3527], ["N", "2i", 0.0974, 0.6088, 0.6267], ["N", "2i", 0.1135, 0.8897, 0.2203], ["N", "2i", 0.1347, 0.2679, 0.0977], ["N", "2i", 0.1367, 0.1836, 0.9944], ["N", "2i", 0.2189, 0.2126, 0.4418], ["N", "2i", 0.2225, 0.3788, 0.0491], ["N", "2i", 0.2333, 0.3651, 0.3935], ["N", "2i", 0.2634, 0.8897, 0.2853], ["N", "2i", 0.2957, 0.8674, 0.9184], ["N", "2i", 0.2824, 0.3678, 0.9118], ["N", "2i", 0.3167, 0.8821, 0.7909], ["N", "2i", 0.334, 0.8929, 0.6639], ["N", "2i", 0.4167, 0.8817, 0.3525], ["H", "2i", 0.0629, 0.8623, 0.5484], ["H", "2i", 0.2597, 0.2079, 0.7779], ["H", "2i", 0.3421, 0.5859, 0.8713], ["H", "2i", 0.3745, 0.4132, 0.6173], ["H", "2i", 0.4148, 0.6039, 0.6067], ["H", "2i", 0.4351, 0.5838, 0.1571]], "relaxed_in": "r²SCAN+rVV10", "starting_structure": "a measured one from the Crystallography Open Database"}, "ground_state": {"method": "r²SCAN+rVV10", "program": "dft", "energy_above_hull_meV_per_atom": 370, "band_gap_eV": 1.31, "magnetic_order": "antiferromagnetic"}, "notes_on_the_results": {"notes": ["The remaining notes are on the crystal's structure and ground state.", "Its volume ends 5% smaller than in the measured structure from which it began."]}, "run_times": {"this_property": ["HSE06 single point with band energies (100 atoms, 8 k-points, bands at 4 k-points, spin-polarised): 2.4 min on 32 vCPUs (AMD EPYC)."]}}